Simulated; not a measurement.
{"step": "Al(C2H5)Cl2* → Al(C2H5)Cl* + Cl*", "face": "CoAl(110)", "about": "Part of a network of reactions for the thermal atomic layer deposition of CoAl on itself. The slab was cut from the crystal at rev-vdW-DF2's lattice (a = 2.839 Å), and is 6.2 Å thick, with its lowest 50% of atoms held and Al and Co outermost. It's the face that NiAl and RhAl have lowest in rev-vdW-DF2, and its surface energy is 5% above that of CoAl's own lowest, (210), at the middle of the film's range of chemical potentials. In rev-vdW-DF2's tests of this slab with Cl, CO and an adatom, a finer k-mesh than the energies' moved an energy of adsorption by up to 0.02 eV (0.8%), a wider cell (where the site was the same) by 0.006 eV (0.3%), and more held layers by 0.04 eV (1.9%), where the percentages are of those energies' mean size. The clean slab has no moment in rev-vdW-DF2, but r²SCAN+rVV10 has a magnetic state that is 41 meV an atom lower, which isn't used.", "method": "Plane-wave PAW DFT in our DFT code. rev-vdW-DF2 made the structures and vibrations, from starts that learned potentials proposed, and r²SCAN+rVV10, optB88-vdW and RPBE are single points on those structures. optB88-vdW is close kin to rev-vdW-DF2, so their agreement shows little, and RPBE has no dispersion, so it binds large fragments too weakly. A star marks what is adsorbed. Each fragment is alone in its cell on a clean face, where a film that grows is crowded and rough. Energies are electronic, with no zero-point energy unless they say so. The slab is Al32Co32, with its lowest 32 atoms held, in a cell of 0.91 nm² by 25 Å, with a dipole correction. Its k-mesh is 2×2 shifted for structures and 3×3 shifted for energies, which are extrapolated from a Gaussian smearing of 0.2 eV. Each energy had a search for lower electronic states. rev-vdW-DF2's also tested for a magnet, and the other methods have spin only where it found one. Wavenumbers are with the slab held still, so by the reduced mass the stretch of a bond to one of its atoms is too low, by up to about half where that atom is much the lighter. Reactants and products are each at their lowest found, and apart, from runs that aren't among those timed here. Free molecules and solids were relaxed in rev-vdW-DF2 too, in cells and meshes of their own, and each method has one cutoff for them and the slab. Atoms count as bonded within 1.22 times the sum of their covalent radii plus 0.1 Å, and hollows of different stacking aren't told apart.", "search": "The learned potential PET-MAD began 18 scans and 40 guesses with the bonds half made, and refined the lowest, which it also tried at 24 other places. Another learned potential climbed from 32 copies of the lowest tops. DFT tried 3 of the lowest paths, and a lower one may exist. Moves between sites and conformers are taken to be faster than the step. One calculator jumped between all these structures, which is the likely cause of any warning on its trajectory's energy.", "known_errors": ["Against 15 barriers of small molecules on Ru, Rh, Ir and NiAl, derived from measurements (three are those of functionals that match molecular beams, one of them RPBE), the mean absolute error was 0.41 eV (46% of the mean size) in rev-vdW-DF2, 0.50 (55%) in r²SCAN+rVV10, 0.35 (39%) in optB88-vdW and 0.16 (18%) in RPBE. On average rev-vdW-DF2 put the 7 from the gas 0.56 eV (77%) too low, the 5 splittings on the surface 0.29 eV (31%) too low and the 3 recombinations 0.28 eV (22%) too high. In rev-vdW-DF2, 29 differences between them of over 0.2 eV (0.87 on average) were 58% off, and 86% had the right sign. So rev-vdW-DF2 missed our pass mark (0.2 eV and 25%, with differences under 50% off and 85% right in sign). RPBE met it. Trends between faces are barely tested. No measured case had a halogen, a precursor or a large ligand, or was on Mo or a silicide.", "In all 26 whole reactions that were checked against tabulated enthalpies (of metal halides, carbonyls and RuO₄), all four methods put the way from the gaseous precursor to the film too far uphill, by a mean 1.6 to 1.9 eV a molecule (47% to 57% of the mean size). Their spread doesn't show this error, and how it's shared among the steps is unknown.", "A random 162 steps were searched again on PET-MAD alone, about three times as hard and from another seed. In rev-vdW-DF2 its top was over 0.1 eV lower (about 14% of a typical barrier) in 24, and that much higher in 11. Only 10 of the lower ones were converged saddles that lead to the products, and those were at most 0.5 eV lower.", "As a test of the program alone, VASP made r²SCAN+rVV10 single points on the same structures for 1099 steps of smaller fragments without spin. Its barriers differed from our DFT code's by a mean 0.004 eV (0.6% of their mean size), and by at most 0.03."], "outcome": "The top is a saddle that was converged on DFT's forces, with a negative curvature along its mode. DFT relaxations from its two sides gave the structures before and after it. Those could stop at 0.05 eV/Å, so either may be a shelf and no true minimum. The saddle's mode hardly changes the reacting Al–Cl distance, so it's mainly another motion, such as a turn, a slide or an approach to the slab.", "top_above_the_reactants_eV": {"rev-vdW-DF2": 0.09, "r²SCAN+rVV10": 0.14, "optB88-vdW": 0.08, "RPBE": 0.06, "range": "0.08 eV, of values near zero (0.06 eV without RPBE)"}, "top_above_the_free_molecule_eV": {"rev-vdW-DF2": -1.86, "r²SCAN+rVV10": -2.02, "optB88-vdW": -1.86, "RPBE": -0.73, "range": "1.29 eV, 80% of their mean size (0.16 eV without RPBE)", "signs": "agree"}, "reaction_energy_eV": {"rev-vdW-DF2": -0.33, "r²SCAN+rVV10": -0.49, "optB88-vdW": -0.25, "RPBE": -0.28, "range": "0.24 eV, 71% of their mean size (0.24 eV without RPBE)", "signs": "agree"}, "rates": {"about": "By transition-state theory, at kT/h over the highest in free energy of the top and the two sides, with no tunnelling, diffusion or count of equivalent paths. Where two fragments meet, a constant is per site, and is to be multiplied by both coverages. The adsorbate's atoms vibrate harmonically on a rigid slab, with imaginary modes and those under 50 cm⁻¹ raised to that, which understates the entropy of what is loosely bound.", "°C": [200, 300, 400], "forward": {"rev-vdW-DF2_zero_point_change_to_the_top_eV": -0.01, "rev-vdW-DF2_prefactor_over_the_top_at_300_°C_per_s": "2.4e+12", "log10_rate_constant_per_s": {"rev-vdW-DF2": [11.5, 11.7, 11.8], "r²SCAN+rVV10": [11.0, 11.2, 11.4], "optB88-vdW": [11.6, 11.8, 11.9], "RPBE": [11.8, 11.9, 12.0], "range": [0.8, 0.7, 0.6], "range_without_RPBE": [0.6, 0.6, 0.5]}}, "backward": {"rev-vdW-DF2_zero_point_change_to_the_top_eV": -0.01, "rev-vdW-DF2_prefactor_over_the_top_at_300_°C_per_s": "2.2e+12", "log10_rate_constant_per_s": {"rev-vdW-DF2": [7.9, 8.7, 9.2], "r²SCAN+rVV10": [5.7, 6.8, 7.7], "optB88-vdW": [8.9, 9.5, 9.9], "RPBE": [8.8, 9.4, 9.9], "range": [3.2, 2.7, 2.2], "range_without_RPBE": [3.2, 2.7, 2.2]}}, "from_the_gas": {"about": "Of an ideal gas that is trapped at every collision, and then either leaves or takes this step, on 15 sites a nm².", "collisions_per_site_and_s_at_10_Pa": [7200.0, 6500.0, 6000.0], "log10_chance_per_collision": {"rev-vdW-DF2": [0.0, 0.0, 0.0], "r²SCAN+rVV10": [0.0, 0.0, 0.0], "optB88-vdW": [0.0, 0.0, 0.0], "RPBE": [0.0, 0.0, -0.2], "range": [0.0, 0.0, 0.2], "range_without_RPBE": [0.0, 0.0, 0.0]}}}, "in_rev-vdW-DF2": {"apart": {"Al(C2H5)Cl2*": "Al to 2 Al and 1 Co; Cl to 1 Al; Cl to 1 Co", "Al(C2H5)Cl*": "Al to 2 Al and 1 Co; Cl to 1 Co", "Cl*": "Cl to 1 Al and 2 Co"}, "along_the_path": {"before": {"eV_against_the_top_on_the_structures_mesh": -0.01, "parting_Al1–Cl10_Å": 2.3, "bonded": "Al to 2 Al and 1 Co; Cl to 1 Co; Cl to 1 Al"}, "top": {"eV_against_the_top_on_the_structures_mesh": 0.0, "parting_Al1–Cl10_Å": 2.33, "bonded": "Al to 2 Al and 1 Co; Cl to 1 Co; Cl to 1 Al"}, "after": {"eV_against_the_top_on_the_structures_mesh": -0.43, "parting_Al1–Cl10_Å": 3.54, "bonded": "Al to 2 Al and 1 Co; Cl to 1 Co; Cl to 1 Al and 2 Co"}}, "at_the_top": {"bonds_to_the_slab_Å": {"Al1–Co(s)": [2.34], "Al1–Al(s)": [3.09, 3.13], "Cl9–Co(s)": [2.37], "Cl10–Al(s)": [2.65]}, "own_bonds_Å": {"Al1–C2": 1.97, "C2–C5": 1.53, "Al1–Cl9": 2.35, "Al1–Cl10": 2.33}, "bader_charge_e": -0.11, "bader_charges_e": {"Al1": 2.1, "C2": -0.64, "C5": 0.03, "Cl9": -0.71, "Cl10": -0.81}, "work_function_eV": {"clean": 5.0, "with_it": 5.14}, "d_band_centre_of_the_bonded_atoms_when_clean_eV": -0.72, "largest_move_of_a_slab_atom_Å": 0.15, "wavenumbers_cm-1": "13i 34 42 63 75 96 117 123 178 198 217 261 295 317 588 608 894 927 983 1149 1206 1360 1389 1432 1446 2895 2913 2948 2961 2987", "structure_Å": "Al1 0.00 0.00 2.09; C2 -0.54 1.18 3.58; H3 -0.51 0.56 4.50; H4 -1.60 1.46 3.43; C5 0.35 2.42 3.73; H6 0.00 3.07 4.55; H7 1.39 2.14 3.94; H8 0.36 3.03 2.81; Cl9 -1.30 -1.95 2.29; Cl10 2.17 -0.68 2.56; Al(s) 2.42 0.30 0.12; Al(s) 0.83 -2.00 -0.11; Co(s) -0.01 0.35 -0.23; Co(s) -1.65 -1.98 -0.05"}}, "notes": ["No barrier was sought between the gas and its adsorbed state."], "run_times": ["a search for a fragment's poses with the learned potential PET-MAD (74 atoms): 549 s on 16 vCPUs (AMD EPYC).", "a search for a step's saddles with the learned potential PET-MAD (74 atoms): 863 s on 16 vCPUs (AMD EPYC).", "rev-vdW-DF2 search for a saddle and its ends in our DFT code, with the learned potential PET-MAD choosing the steps, 4 runs (74 atoms): 266 to 979 s each on 16 vCPUs (AMD EPYC, Intel Xeon).", "rev-vdW-DF2 relaxation of a slab in our DFT code (64 atoms): 17 s on 16 vCPUs (AMD EPYC).", "rev-vdW-DF2 single point on a slab in our DFT code, with a search for lower electronic states, 3 runs (64 to 74 atoms): 11 to 503 s each on 16 vCPUs (AMD EPYC, Intel Xeon).", "r²SCAN+rVV10 single point on a slab in our DFT code, with a search for lower electronic states, 2 runs (64 to 74 atoms): 66 to 99 s each on 16 vCPUs (AMD EPYC).", "optB88-vdW single point on a slab in our DFT code, with a search for lower electronic states, 2 runs (64 to 74 atoms): 23 to 137 s each on 16 vCPUs (AMD EPYC, Intel Xeon).", "RPBE single point on a slab in our DFT code, with a search for lower electronic states, 2 runs (64 to 74 atoms): 18 to 27 s each on 16 vCPUs (AMD EPYC).", "searches for saddles and their ends with a learned potential, and not DFT (74 atoms): 26 s on one shared H100.", "rev-vdW-DF2 relaxation of a held top in our DFT code, with the learned potential PET-MAD choosing the steps (74 atoms): 113 s on 16 vCPUs (AMD EPYC).", "rev-vdW-DF2 force constants of an adsorbate by finite differences in our DFT code, 2 runs (74 atoms): 460 to 563 s each on 16 vCPUs (AMD EPYC, Intel Xeon)."]}